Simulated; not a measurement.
{"formula": "Cd3GeSe2F6", "space_group": "C2/m", "property": "refractive index and optical absorption", "method": {"name": "r²SCAN by independent particles, moved to HSE06's gap, without excitons, local fields, phonons or spin–orbit coupling", "program": "dft", "known_error": "In our tests on 54 crystals with direct gaps over 1.2 eV, it missed the refractive index measured below the gap by 3% on average, while Abbe numbers were about a quarter too high, and absorption near the edge was often only half the measured."}, "notes": ["The onsets share the error of HSE06's gap. In our tests on 150 semiconductors to which it gave 1 to 4 eV, HSE06 missed the measured gap by 0.3 eV on average, and was up to about 1 eV too narrow in ionic ones.", "The remaining notes are on the crystal's structure and ground state.", "The gap of a halide in r²SCAN is typically 25 to 35% too narrow, by our tests."], "values": {"refractive_index_at_long_wavelengths": 2.01, "electronic_permittivity": 4.03, "refractive_index_at_589_nm": 2.09, "refractive_index_at_589_nm_by_polarisation": {"at 25° from a": 2.0, "along b": 2.08, "at 29° from c": 2.19}, "birefringence_at_long_wavelengths": 0.163, "birefringence_at_589_nm": 0.188, "abbe_number": 15, "onset_of_direct_absorption_at_1_per_μm_eV": 3.33, "onset_above_band_gap_eV": 0.29, "onset_of_direct_absorption_at_10_per_μm_eV": 4.04, "direct_absorption_at_589_nm_per_μm": 0, "efficiency_of_an_ideal_solar_cell_0.5_μm_thick_by_direct_absorption_percent": 2.2}, "structure": {"cell": {"a": 12.918, "b": 6.89, "c": 4.635, "beta": 93.38}, "sites": [["Cd", "2a", 0, 0, 0], ["Cd", "4f", 0.25, 0.25, 0.5], ["Ge", "2d", 0, 0.5, 0.5], ["Se", "4i", 0.1935, 0, 0.1223], ["F", "4i", 0.3821, 0, 0.6924], ["F", "8j", 0.057, 0.3099, 0.7275]], "relaxed_in": "r²SCAN", "starting_structure": "a calculated one from the Alexandria database"}, "ground_state": {"method": "r²SCAN", "program": "dft", "energy_above_hull_meV_per_atom": 49, "magnetic_order": "none"}, "notes_on_the_results": {"notes": ["Every transition is moved up by 0.57 eV, which makes the least direct gap 3.13 eV, as in HSE06. The band gap in HSE06 is 3.03 eV, and without phonons nothing is absorbed between the two.", "The transition across r²SCAN's least direct gap, at Γ, is forbidden or nearly so: its Kane energy 2|p|²/m is under 0.01 eV. The first transition at that point whose mean Kane energy is 1 eV or more lies 0.21 eV higher.", "Some polarisation reaches 1 per μm at 3.25 eV, and at 3.51 eV all of them do, a spread of 0.27 eV. The first polarisation lies at 18° from c and the last at 34° from a, 77° apart.", "Up to 10 eV, the mean ε₂, smoothed by 0.1 eV, has peaks of 4.2 at 5.0 eV and 6.0 at 6.2 eV.", "Sunlight (AM1.5G) offers 1.7 mA/cm² above the band gap of 3.03 eV, of which a film 500 nm thick on a mirror, with no reflection at its front, absorbs 0.9 by direct transitions. With only the radiative loss of a perfect absorber with that gap, a film's efficiency would be 2.2%."]}, "run_times": {"this_property": ["HSE06 single point with band energies (12 atoms, 48 k-points, bands at 5 k-points): 19 s on 16 vCPUs (AMD EPYC).", "r²SCAN single point with independent-particle optics (12 atoms, 80 k-points, 116 bands, k·p interpolation between the k-points): 77 s on 4 vCPUs (Intel Xeon).", "r²SCAN single point with independent-particle optics (12 atoms, 80 k-points, 1 k-point for the optics, 21 empty bands): 27 s on 4 vCPUs (Intel Xeon).", "Together these used 12 vCPU-minutes."]}}